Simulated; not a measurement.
{"fragment": "CH2CN", "formula": "C2H2N", "covered_by": "Al*, 13 in the cell, or 14.3 a nm²", "face": "CoAl(110)", "about": "Part of a network of reactions for the thermal atomic layer deposition of CoAl on itself. The slab was cut from the crystal at rev-vdW-DF2's lattice (a = 2.839 Å), and is 6.2 Å thick, with its lowest 50% of atoms held and Al and Co outermost. It's the face that NiAl and RhAl have lowest in rev-vdW-DF2, and its surface energy is 5% above that of CoAl's own lowest, (210), at the middle of the film's range of chemical potentials. In rev-vdW-DF2's tests of this slab with Cl, CO and an adatom, a finer k-mesh than the energies' moved an energy of adsorption by up to 0.02 eV (0.8%), a wider cell (where the site was the same) by 0.006 eV (0.3%), and more held layers by 0.04 eV (1.9%), where the percentages are of those energies' mean size. The clean slab has no moment in rev-vdW-DF2, but r²SCAN+rVV10 has a magnetic state that is 41 meV an atom lower, which isn't used.", "method": "Plane-wave PAW DFT in our DFT code. rev-vdW-DF2 made the structures and vibrations, from starts that learned potentials proposed, and r²SCAN+rVV10, optB88-vdW and RPBE are single points on those structures. optB88-vdW is close kin to rev-vdW-DF2, so their agreement shows little. RPBE has no dispersion, so it binds large fragments too weakly, to the slab and to each other. A star marks what is adsorbed. Energies are electronic, with no zero-point energy unless they say so. PET-MAD ran with D3 dispersion. The slab is Al32Co32, with its lowest 32 atoms held, in a cell of 0.91 nm² by 25 Å, with a dipole correction. Its k-mesh is 2×2 shifted for structures and 3×3 shifted for energies, which are extrapolated from a Gaussian smearing of 0.2 eV. Each energy had a search for lower electronic states. rev-vdW-DF2's also tested for a magnet, and the other methods have spin only where it found one. In a bond or a structure the slab's atoms are marked (s) and the layer's (l), and z is from the slab's highest atom under the layer alone. Atoms count as bonded within 1.22 times the sum of their covalent radii plus 0.1 Å, and hollows of different stacking aren't told apart. Wavenumbers are with the slab held still, so by the reduced mass the stretch of a bond to one of its atoms is too low, by up to about half where that atom is much the lighter. The layer is held still too, so the stretch of a heavy atom's bond to one of its light atoms can be several times too low. The layer serves as the surface. Its atoms stay near their places in the lowest arrangement found in which all touch the slab, and none of the slab's moves by over about 1.8 Å. Each energy is taken against that layer alone. Whatever the equation names is added to the whole layer. Whether such a layer would form, or last at a process's temperature, isn't tested here.", "the_layer_alone_in_rev-vdW-DF2": {"copies_by_their_bonds": {"Al to 2 Al and 2 Co": 8, "Al to 2 Al": 3, "no bond to the slab": 2}, "contacts_of_bonding_length_between_copies": {"Al–Al": 30}}, "known_errors": ["Against 9 binding energies of H, O and small molecules on Ru, Rh and Ir, derived from measurements, the mean absolute error was 0.33 eV (29% of the mean size) in rev-vdW-DF2, 0.49 (43%) in r²SCAN+rVV10, 0.33 (29%) in optB88-vdW and 0.29 (25%) in RPBE. In rev-vdW-DF2, all of them were too strong. RPBE's error is mostly that of NH₃ and two alkanes, which it binds too weakly or not at all. In rev-vdW-DF2, 7 differences between them of over 0.2 eV (0.61 on average) were 25% off, and 100% had the right sign. So rev-vdW-DF2 missed our pass mark (0.2 eV and 25%, with differences under 50% off and 85% right in sign). Trends between faces are barely tested. No measured case had a halogen, a precursor or a large ligand, or was on Mo or a compound.", "That check is of clean faces. Among spectators only two values were checked, water's binding among O on Ru and CO's barrier to burning among O on Rh (with 0.44 of a layer, against the measured 0.5), and the mean absolute error was 0.18 eV (20% of the mean size) in rev-vdW-DF2, 0.33 (37%) in r²SCAN+rVV10, 0.18 (21%) in optB88-vdW and 0.27 (30%) in RPBE. These are too few for a pass.", "A lower arrangement may exist. A fragment that is no step's reactant has seldom had such a start.", "Of 161 random states and tops on covered faces, a search twice as long from another seed found one lower by over 0.1 eV for 29 (18%), by 1.12 eV at most, and only a higher one for 25. It found one for 1 of the 2 that had none.", "In 14 random cases with no spin in the narrower cells, VASP's r²SCAN+rVV10 gave the saddles' heights over their two ends within 0.008 eV of this program's on average (1.0% of their mean size), and 0.04 eV at worst."], "search": "The learned potential PET-MAD relaxed 112 starts, and then 64 changes to the lowest. Another learned potential relaxed the lowest again, with more starts. DFT relaxed 5 of the proposed structures.", "reaction": "2 CH4(g) + NH3(g) → CH2CN* + 4.5 H2(g)", "its_energy_eV": {"covered": {"rev-vdW-DF2": 2.14, "r²SCAN+rVV10": 2.51, "optB88-vdW": 1.93, "RPBE": 2.67, "range": "0.74 eV, 32% of their mean size (0.58 eV without RPBE)", "signs": "agree"}, "clean": {"rev-vdW-DF2": 2.37, "r²SCAN+rVV10": 2.64, "optB88-vdW": 2.32, "RPBE": 3.38}}, "rise_from_the_clean_face_eV": {"rev-vdW-DF2": -0.23, "r²SCAN+rVV10": -0.13, "optB88-vdW": -0.39, "RPBE": -0.72, "range": "0.59 eV, 161% of their mean size (0.26 eV without RPBE)", "signs": "agree"}, "in_rev-vdW-DF2": {"bonded": "C to 1 Al; N to 1 Al", "bonded_on_the_clean_face": "C to 1 Al and 1 Co; N to 1 Al and 2 Co", "bonds_to_the_slab_Å": {"C1–Al(l)": [2.15], "N5–Al(l)": [1.99]}, "own_bonds_Å": {"C1–H2": 1.1, "C1–H3": 1.1, "C1–C4": 1.39, "C4–N5": 1.18}, "bader_charge_e": -0.87, "bader_charges_e": {"C1": -0.37, "H2": 0.08, "H3": 0.08, "C4": 0.81, "N5": -1.46}, "work_function_eV": {"the_layer_alone": 4.09, "with_it": 3.79}, "structure_Å": "C1 0.00 0.00 5.37; H2 -0.48 0.91 5.75; H3 1.02 -0.14 5.76; C4 -0.80 -1.14 5.42; N5 -1.47 -2.09 5.20; Al(l) 0.09 0.13 3.22; Al(l) -1.73 -2.45 3.26"}, "run_times": ["a search for a fragment's layers with the learned potential PET-MAD (84 atoms): 1,540 s on 16 vCPUs (AMD EPYC).", "anneals by molecular dynamics, and relaxations with a learned potential, and not DFT (77 atoms): 107 s on one shared H100.", "relaxations with a learned potential, and not DFT, 2 runs (77 to 82 atoms): 1 to 14 s each on one shared H100.", "rev-vdW-DF2 relaxation of a slab in our DFT code, 10 runs (77 to 82 atoms): 40 to 95 s each on 16 vCPUs (AMD EPYC, Intel Xeon).", "rev-vdW-DF2 single point on a slab in our DFT code, with a search for lower electronic states, 4 runs (77 to 82 atoms): 25 to 481 s each on 16 vCPUs (AMD EPYC).", "a search for a fragment's poses with the learned potential PET-MAD (82 atoms): 657 s on 16 vCPUs (Intel Xeon).", "r²SCAN+rVV10 single point on a slab in our DFT code, with a search for lower electronic states, 2 runs (77 to 82 atoms): 115 to 357 s each on 16 vCPUs (AMD EPYC, Intel Xeon).", "optB88-vdW single point on a slab in our DFT code, with a search for lower electronic states, 2 runs (77 to 82 atoms): 29 to 99 s each on 16 vCPUs (AMD EPYC, Intel Xeon).", "RPBE single point on a slab in our DFT code, with a search for lower electronic states, 2 runs (77 to 82 atoms): 29 to 286 s each on 16 vCPUs (AMD EPYC, Intel Xeon).", "rev-vdW-DF2 force constants of an adsorbate by finite differences in our DFT code (82 atoms): 367 s on 16 vCPUs (AMD EPYC)."]}